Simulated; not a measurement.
{"formula": "LiAgS", "space_group": "Fddd", "property": "effective masses", "method": {"name": "r²SCAN without spin–orbit coupling or phonons, as the bare bands' conductivity masses, averaged over each edge's carriers at 300 K", "program": "The DFT code and BoltzTraP2 26.3.1", "known_error": "In our tests against HSE06 with spin–orbit coupling, r²SCAN's mean masses were 8% off for the electrons of 12 semiconductors and 13% off for the holes of nine, which were mostly too light."}, "notes": ["A carrier's mass is the harmonic mean over directions.", "The distance to the next band is the least at one k-point, among the states within 0.1 eV of the edge.", "The remaining notes are on the crystal's structure and ground state.", "r²SCAN puts Cu's and Ag's filled d levels too high, so such a compound's gap is typically 0.6 to 1.1 eV too narrow, and can close."], "structure": {"origin_choice": 2, "cell": {"a": 8.347, "b": 9.308, "c": 11.625}, "sites": [["Li", "16g", 0.125, 0.125, 0.4881], ["Ag", "16c", 0, 0, 0], ["S", "16f", 0.125, 0.4192, 0.125]], "relaxed_in": "r²SCAN", "starting_structure": "a calculated one, made by putting other elements into a structure from the Materials Project or the Crystallography Open Database and relaxing it with the learned potential PET-OMat"}, "values": {"electron_mass_mₑ": 0.28, "electron_masses_by_direction_mₑ": {"along b": 0.2, "along c": 0.27, "along a": 0.5}, "electron_density_of_states_mass_mₑ": 0.29, "effective_density_of_conduction_states_at_300_K_per_cm3": 3.9e+18, "conduction_bottom_at": "Γ", "distance_to_the_next_conduction_band_eV": 0.5, "hole_mass_mₑ": 0.61, "hole_masses_by_direction_mₑ": {"along a": 0.24, "along b": 2.1, "along c": 4.1}, "hole_density_of_states_mass_mₑ": 1.3, "effective_density_of_valence_states_at_300_K_per_cm3": 3.6e+19, "valence_top_at": "Γ", "distance_to_the_next_valence_band_eV": 0.35}, "ground_state": {"method": "r²SCAN", "program": "dft", "energy_above_hull_meV_per_atom": 0, "magnetic_order": "none"}, "run_times": {"this_property": ["r²SCAN single point with band energies (12 atoms, 36 k-points, bands at 48 k-points): 16 s on 4 vCPUs (Intel Xeon).", "r²SCAN single point with band energies, 5 runs (12 atoms, 36 k-points): from 9 s (bands at 251 k-points) to 20 s (bands at 320 k-points) on 16 vCPUs, summing to 62 s.", "BoltzTraP2, band interpolation and Boltzmann transport (12 atoms, 3 bands, 734 irreducible k-points): 21 s on 4 vCPUs (AMD EPYC).", "Together these used 19 vCPU-minutes."]}}